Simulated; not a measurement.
{"formula": "Ru", "space_group": "P6_3/mmc", "property": "the elastic constants, and the bulk, shear and Young's moduli", "method": {"name": "small strains, starting from the crystal as relaxed in vdW-DF-cx", "program": "VASP 6.6.1", "run_in": "vdW-DF-cx", "as_run": ["VASP strained the relaxed crystal, in vdW-DF-cx."], "in_general": "The cell is strained slightly along each independent direction, its atoms are relaxed, and the elastic constants are read from the stresses, in the ground state's own method and magnetic order. The moduli are Hill's means for a dense polycrystal at 0 K. They say how a perfect crystal gives at first, and nothing of when it yields or breaks. Our DFT code, VASP or ABINIT gives the forces and stresses, and our own scripts fit the constants to them. Outside our DFT code they also relax the atoms, and they correct VASP's stress for its cutoff."}, "notes": ["VASP strained the relaxed crystal, in vdW-DF-cx."], "values": {"bulk_modulus_in_GPa": 344, "shear_modulus_in_GPa": 213, "Young's_modulus_in_GPa": 530}, "structure": {"cell": {"a": 2.696, "c": 4.255}, "sites": [["Ru", "2c", "1/3", "2/3", 0.25]], "relaxed_in": "vdW-DF-cx", "starting_structure": "a measured one from the Crystallography Open Database"}, "notes_on_the_results": {"notes": ["Elastic constants in GPa (atoms relaxed under strains of about 2%, x along a and y in the plane of a and b): C₁₁ = 620, C₁₂ = 203, C₁₃ = 188, C₃₃ = 701, C₄₄ = 203.", "A polycrystal, by Hill's mean: bulk modulus 344 GPa, shear modulus 213 GPa, Young's modulus 530 GPa, Poisson's ratio 0.24."]}, "run_times": {"this_calculation": ["The learned potential PET-OMat, finite-difference Hessian to precondition DFT's relaxation, 4 runs (2 atoms): 1 to 11 s each on 4 vCPUs (AMD EPYC), summing to 24 s.", "VASP, vdW-DF-cx relaxation in a fixed cell for the elastic constants, 4 runs (2 atoms, 17,100 k-points): from 63 s (1 step) to 12 min (2 steps) on 16 vCPUs, summing to 25 min.", "Together these used 6.6 vCPU-hours."]}}